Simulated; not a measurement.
{"material": "Hf0.5Zr0.5O2 with La on 6.25% of the cation sites, Al on 6.25% of the cation sites and compensating vacancies on 3.12% of the O sites, stress-free", "series": ["Hf0.5Zr0.5O2 with n La on cation sites, n Al on cation sites and n anion vacancies, in a cell of 32 formula units, stress-free: the number n changes", "Fluorite oxides with 2 La on cation sites, 2 Al on cation sites and 2 anion vacancies, in a cell of 32 formula units, stress-free: the host changes", "Hf0.5Zr0.5O2 with 2 La on cation sites, 2 X on cation sites and 2 anion vacancies, in a cell of 32 formula units, stress-free: the element X changes"], "method": "Plane-wave PAW DFT in our DFT code, with static nuclei, in a neutral periodic cell of 32 formula units, Hf14Zr14La2Al2O62. Structures were searched with the learned potential PET-MAD, which also proposed the steps, and relaxed on r²SCAN+rVV10's forces at the k-point (¼, ¼, ¼). Values in r²SCAN, PBEsol and LDA are each relaxed again in that functional, on its own lattice, and HSE06's are single points on the r²SCAN+rVV10 structures. Energies, gaps and charges are taken on four k-points that include Γ, after a search for lower electronic states, which also tries spin in the main method, and in the others if the gap is narrow. A gap is between the last filled and the first empty level there, a defect's included. The smooth cutoff is centred at 570 eV, or 510 eV in HSE06. The cell's edges are free and its angles held, but for the monoclinic phase's own. The polar phase's long axis is a, its polar and spacer layers alternate along b, and its polar axis is c. Space groups are those of the pure oxides. Each phase was tested for a plateau by relaxing its atoms further, towards 0.001 eV/Å, and then its cell if they moved, and any fall of over 0.5 meV per formula unit was kept. The cations are in one fixed quasi-random arrangement. Coordinations are Hoppe's effective ones, with their weighted bond lengths. PET-MAD tried each compensating vacancy or guest anion on each site in turn, separately in each stress-free phase. With several such vacancies that reaches only a few of their arrangements, so a phase's lowest one may lie several to tens of meV per formula unit under the one that is given. The search for the tetragonal phase leans against forms in which Hf and Zr lose their eighth bond, and of two searches for a sevenfold phase, one that keeps it whole is preferred to one that half collapses. Two cells' levels are lined up by the mean electrostatic potential at their O atoms. There is no vibrational, surface or interface energy.", "known_errors": ["The checks against measurements give mean differences, for r²SCAN+rVV10 unless another method is named. Our marks were set beforehand. A value's is in brackets, and changes between compositions or stresses have to be within 50% of their size, with 80% going the right way.", "The polar phase's lattice constants, against measured ones of HfO2 with Ce, Y or Zr and of ZrO2: 0.6% off on 16 values (mark 1%). This met our marks.", "The HSE06 gap, against a film of Hf0.5Zr0.5O2: 6% too high on 1 value (mark 10%). This met our marks.", "The tetragonal phase's energy over the monoclinic's at 0 K, against the heats of that change in hot HfO2 and ZrO2: 28% too high on 2 values (mark 30%); the change is 98% off. This missed our marks.", "Whether the dopants with which one lab found a high remanent polarisation (Y, La, Sr, Ba, Nd, Sm and Er) favour polar over monoclinic HfO2, at 6.25%, more than those with a low one (Al, Ga, In, Mg, Co and Ni): 42 of 42 pairs go the right way. This met our marks. The order within either group wasn't tested.", "Which way HfO2's phases move with more Y, Sr, Ba, Mg or Ce, against experiment: 5 of 6 go the right way. This met our marks. The wrong one is Mg's.", "Other dopants weren't checked, nor the effects of vacancies or strain.", "VASP's r²SCAN+rVV10 differs by 6% on 23 energies (of 36 meV per formula unit on average).", "In undoped crystals, on 33 energies (of 47 meV per formula unit on average), the differences from the RPA are 6% for r²SCAN+rVV10, 33% for r²SCAN, 13% for PBEsol, 35% for LDA and 50% for HSE06.", "A doped cell's stress-free phases are searched twice, the second time harder. So a lower form may remain.", "Another quasi-random arrangement of the dopants changed 84 energies between phases by 24% on average, and 28 meV per formula unit at most."], "doubts": ["Some of these results are doubtful; see the notes after them."], "energy_over_the_polar_phase_meV_per_formula_unit": {"monoclinic (P2₁/c)": {"r²SCAN+rVV10": -15.4, "r²SCAN": -27.2, "PBEsol": -27.8, "LDA": -17.5, "HSE06": -36.8, "methods_agree_on_the_sign": "yes"}, "antipolar orthorhombic (Pbca)": {"r²SCAN+rVV10": -7.7, "r²SCAN": -1.7, "PBEsol": -4.4, "LDA": -8.2, "HSE06": 2.8, "methods_agree_on_the_sign": "no"}, "tetragonal (P4₂/nmc)": {"r²SCAN+rVV10": -36.0, "r²SCAN": -33.1, "PBEsol": -31.0, "LDA": -40.1, "HSE06": -32.3, "methods_agree_on_the_sign": "yes"}}, "lowest_of_these": {"r²SCAN+rVV10": "tetragonal", "r²SCAN": "tetragonal", "PBEsol": "tetragonal", "LDA": "tetragonal", "HSE06": "monoclinic"}, "r²SCAN+rVV10_over_the_polar_phase_in_two_other_quasi_random_arrangements_searched_once_meV_per_formula_unit": [{"monoclinic": -21.2, "antipolar": -8.5, "tetragonal": -36.5}, {"monoclinic": -34.1, "antipolar": 0.2, "tetragonal": -35.7}], "changes": {"from": "Hf0.5Zr0.5O2, stress-free", "the monoclinic (P2₁/c) phase's energy over the polar phase's, in meV per formula unit": {"r²SCAN+rVV10": 23.5, "r²SCAN": 28.5, "PBEsol": 28.6, "LDA": 26.7, "HSE06": 28.8, "methods_agree_on_the_sign": "yes"}, "the antipolar orthorhombic (Pbca) phase's energy over the polar phase's, in meV per formula unit": {"r²SCAN+rVV10": 9.1, "r²SCAN": 11.3, "PBEsol": 9.6, "LDA": 7.7, "HSE06": 13.3, "methods_agree_on_the_sign": "yes"}, "the tetragonal (P4₂/nmc) phase's energy over the polar phase's, in meV per formula unit": {"r²SCAN+rVV10": -89.9, "r²SCAN": -89.5, "PBEsol": -81.5, "LDA": -79.3, "HSE06": -86.5, "methods_agree_on_the_sign": "yes"}, "the polar phase's gap, in eV": {"r²SCAN+rVV10": -0.55, "r²SCAN": -0.49, "PBEsol": -0.46, "LDA": -0.51, "HSE06": -0.56, "methods_agree_on_the_sign": "yes"}, "the polar phase's last filled and first empty levels, in eV": {"HSE06": [0.13, -0.43]}}, "phases": {"polar orthorhombic (Pca2₁)": {"search": "PET-MAD relaxed 363 starts, of which 95 kept this phase, and r²SCAN+rVV10 refined 15.", "r²SCAN+rVV10": {"a_b_c_A": [5.256, 5.063, 5.101], "volume_per_cation_site_A3": 33.94, "by_element": {"La": {"coordination": 7.2, "bond_A": 2.423, "bader_charge_e": 2.15}, "Hf": {"coordination": 6.4, "bond_A": 2.121, "bader_charge_e": 2.72}, "Zr": {"coordination": 6.3, "bond_A": 2.13, "bader_charge_e": 2.68}, "Al": {"coordination": 4.8, "bond_A": 1.888, "bader_charge_e": 2.59}, "O": {"coordination": 3.1, "bond_A": 2.114, "bader_charge_e": -1.37}}, "mean_anion_shifts_from_fluorite_A": {"tetragonal_along_a": 0.327, "polar_along_c": 0.179, "antipolar_along_c": 0.199}, "rms_shift_from_the_pure_phase_A": 0.29}, "r²SCAN": {"a_b_c_A": [5.278, 5.075, 5.116]}, "PBEsol": {"a_b_c_A": [5.246, 5.056, 5.094]}, "LDA": {"a_b_c_A": [5.192, 5.02, 5.053]}, "gap_eV": {"r²SCAN+rVV10": 4.03, "r²SCAN": 4.09, "PBEsol": 3.57, "LDA": 3.54, "HSE06": 5.16}, "lowest_sites_found": [{"what": "anion vacancy", "bonded_sites": ["Al", "Hf", "Zr"], "nearest_dopant_A": 2.1, "nearest_vacancy_A": 5.3}, {"what": "anion vacancy", "bonded_sites": ["Hf", "Zr", "Zr"], "nearest_dopant_A": 3.7, "nearest_vacancy_A": 5.3}]}, "monoclinic (P2₁/c)": {"search": "PET-MAD relaxed 187 starts, of which 174 kept this phase, and r²SCAN+rVV10 refined 18.", "r²SCAN+rVV10": {"a_b_c_A": [5.287, 5.118, 5.199], "angles_deg": [90.0, 90.0, 98.2], "volume_per_cation_site_A3": 34.81, "by_element": {"La": {"coordination": 6.9, "bond_A": 2.401, "bader_charge_e": 2.15}, "Hf": {"coordination": 6.5, "bond_A": 2.119, "bader_charge_e": 2.71}, "Zr": {"coordination": 6.5, "bond_A": 2.139, "bader_charge_e": 2.68}, "Al": {"coordination": 4.6, "bond_A": 1.895, "bader_charge_e": 2.59}, "O": {"coordination": 3.2, "bond_A": 2.118, "bader_charge_e": -1.37}}}, "r²SCAN": {"a_b_c_A": [5.311, 5.137, 5.207], "angles_deg": [90.0, 90.0, 98.4]}, "PBEsol": {"a_b_c_A": [5.286, 5.119, 5.191], "angles_deg": [90.0, 90.0, 98.5]}, "LDA": {"a_b_c_A": [5.231, 5.073, 5.152], "angles_deg": [90.0, 90.0, 98.3]}, "gap_eV": {"r²SCAN+rVV10": 4.3, "r²SCAN": 4.38, "PBEsol": 3.85, "LDA": 3.78, "HSE06": 5.4}, "last_filled_and_first_empty_levels'_shifts_from_the_polar_phase_eV": {"HSE06": [-0.13, 0.12]}, "lowest_sites_found": [{"what": "anion vacancy", "bonded_sites": ["Al", "Hf", "Zr"], "nearest_dopant_A": 2.1, "nearest_vacancy_A": 8.6}, {"what": "anion vacancy", "bonded_sites": ["Al", "Hf", "Hf"], "nearest_dopant_A": 2.1, "nearest_vacancy_A": 8.6}]}, "antipolar orthorhombic (Pbca)": {"search": "PET-MAD relaxed 203 starts, of which 195 kept this phase, and r²SCAN+rVV10 refined 17.", "r²SCAN+rVV10": {"a_b_c_A": [5.198, 5.05, 5.111], "volume_per_cation_site_A3": 33.54, "by_element": {"La": {"coordination": 6.8, "bond_A": 2.41, "bader_charge_e": 2.14}, "Hf": {"coordination": 6.6, "bond_A": 2.127, "bader_charge_e": 2.72}, "Zr": {"coordination": 6.5, "bond_A": 2.139, "bader_charge_e": 2.68}, "Al": {"coordination": 5.3, "bond_A": 1.933, "bader_charge_e": 2.59}, "O": {"coordination": 3.3, "bond_A": 2.123, "bader_charge_e": -1.37}}}, "r²SCAN": {"a_b_c_A": [5.21, 5.063, 5.125]}, "PBEsol": {"a_b_c_A": [5.191, 5.045, 5.103]}, "LDA": {"a_b_c_A": [5.146, 5.008, 5.06]}, "gap_eV": {"r²SCAN+rVV10": 4.14, "r²SCAN": 4.17, "PBEsol": 3.67, "LDA": 3.65, "HSE06": 5.28}, "last_filled_and_first_empty_levels'_shifts_from_the_polar_phase_eV": {"HSE06": [-0.02, 0.1]}, "lowest_sites_found": [{"what": "anion vacancy", "bonded_sites": ["Al", "Zr", "Zr"], "nearest_dopant_A": 2.1, "nearest_vacancy_A": 4.7}, {"what": "anion vacancy", "bonded_sites": ["Hf", "Hf", "La"], "nearest_dopant_A": 2.0, "nearest_vacancy_A": 4.7}]}, "tetragonal (P4₂/nmc)": {"search": "PET-MAD relaxed 227 starts, of which 202 kept this phase, and r²SCAN+rVV10 refined 18.", "r²SCAN+rVV10": {"a_b_c_A": [5.153, 5.122, 5.111], "volume_per_cation_site_A3": 33.72, "by_element": {"La": {"coordination": 7.7, "bond_A": 2.455, "bader_charge_e": 2.17}, "Hf": {"coordination": 6.5, "bond_A": 2.124, "bader_charge_e": 2.72}, "Zr": {"coordination": 6.5, "bond_A": 2.143, "bader_charge_e": 2.69}, "Al": {"coordination": 4.0, "bond_A": 1.805, "bader_charge_e": 2.57}, "O": {"coordination": 3.1, "bond_A": 2.108, "bader_charge_e": -1.37}}, "rms_shift_from_the_pure_phase_A": 0.36, "share_of_Hf_and_Zr_with_eight_bonds_of_those_that_vacancies_allow": 0.52}, "r²SCAN": {"a_b_c_A": [5.17, 5.134, 5.123]}, "PBEsol": {"a_b_c_A": [5.144, 5.113, 5.103]}, "LDA": {"a_b_c_A": [5.091, 5.072, 5.061]}, "gap_eV": {"r²SCAN+rVV10": 4.42, "r²SCAN": 4.42, "PBEsol": 3.94, "LDA": 3.93, "HSE06": 5.55}, "last_filled_and_first_empty_levels'_shifts_from_the_polar_phase_eV": {"HSE06": [-0.11, 0.29]}, "lowest_sites_found": [{"what": "anion vacancy", "bonded_sites": ["Hf", "Hf", "Zr", "Zr"], "nearest_dopant_A": 4.2, "nearest_vacancy_A": 5.2}, {"what": "anion vacancy", "bonded_sites": ["Hf", "Hf", "Zr", "Zr"], "nearest_dopant_A": 4.3, "nearest_vacancy_A": 5.2}]}, "non-polar orthorhombic (Pbcn)": {"search": "PET-MAD relaxed 419 starts, of which 70 kept this phase, and r²SCAN+rVV10 refined 6.", "not_found": "In r²SCAN+rVV10 it relaxed to a structure nearer to the tetragonal phase. It ended 0.35 Å rms from the pure tetragonal phase, with 3 atoms over 0.7 Å from its sites, and 20% of the way to the antipolar phase. That end lies at -9.2 meV per formula unit from the polar phase."}}, "r²SCAN+rVV10_structure_of_the_polar_phase": {"cell_A": [[10.513, 0.0, 0.0], [0.0, 10.126, 0.0], [0.0, 0.0, 10.203]], "fractional_positions": {"La": "0.9943 0.9937 0.0008; 0.5013 0.5131 0.5147", "Hf": "0.0206 0.0083 0.4931; 0.9782 0.2378 0.7459; 0.0200 0.5038 0.5030; 0.9953 0.7380 0.2515; 0.2657 0.2382 0.4933; 0.2631 0.7395 0.4829; 0.4899 0.2559 0.2526; 0.4818 0.2385 0.7539; 0.5158 0.5164 0.9834; 0.4868 0.7438 0.2416; 0.7273 0.0134 0.7643; 0.7587 0.2542 0.0058; 0.7633 0.2390 0.4947; 0.7602 0.7434 0.9876", "Zr": "0.9892 0.2464 0.2540; 0.0104 0.5005 0.0121; 0.0143 0.7412 0.7504; 0.2440 0.0081 0.2453; 0.2284 0.0199 0.7602; 0.2679 0.2546 0.0197; 0.2316 0.4916 0.7618; 0.2686 0.7307 0.9920; 0.4977 0.9986 0.0055; 0.5202 0.0046 0.4953; 0.7366 0.0129 0.2432; 0.7334 0.5107 0.2410; 0.7460 0.5067 0.7518; 0.7646 0.7336 0.4815", "Al": "0.2207 0.4993 0.2623; 0.5042 0.7635 0.7549", "O": "0.1385 0.1428 0.1292; 0.1189 0.1414 0.3736; 0.1309 0.1433 0.6207; 0.1125 0.1420 0.8641; 0.0767 0.4098 0.1855; 0.1851 0.4070 0.4230; 0.0659 0.4034 0.6764; 0.1744 0.4005 0.9295; 0.1554 0.6313 0.1337; 0.1098 0.6391 0.3803; 0.1598 0.6279 0.6255; 0.1114 0.6293 0.8821; 0.0921 0.8890 0.1791; 0.1836 0.9057 0.4156; 0.0980 0.8913 0.6461; 0.1590 0.8739 0.8873; 0.3915 0.1250 0.1338; 0.3655 0.0998 0.3796; 0.3823 0.0883 0.6343; 0.3539 0.1147 0.8879; 0.3208 0.3653 0.1849; 0.4315 0.3225 0.4285; 0.3264 0.3470 0.6639; 0.4292 0.3466 0.9237; 0.4069 0.6313 0.1017; 0.3453 0.6136 0.3482; 0.3985 0.7072 0.6275; 0.3628 0.5994 0.8656; 0.3422 0.8725 0.1275; 0.4248 0.8482 0.4058; 0.4158 0.8593 0.8741; 0.6345 0.1494 0.1253; 0.6159 0.1381 0.3727; 0.6323 0.1445 0.6253; 0.6033 0.1391 0.8759; 0.5710 0.4129 0.1631; 0.6827 0.3926 0.4032; 0.5755 0.4042 0.7054; 0.6877 0.4237 0.9321; 0.6438 0.6476 0.1115; 0.6215 0.6536 0.3600; 0.6680 0.6326 0.6183; 0.6092 0.6598 0.8587; 0.5766 0.9078 0.1761; 0.6848 0.9069 0.4213; 0.5953 0.8907 0.6697; 0.6676 0.9132 0.9356; 0.8753 0.1291 0.1341; 0.8677 0.1066 0.3778; 0.8837 0.0862 0.6301; 0.8459 0.1324 0.8731; 0.8366 0.3657 0.1587; 0.9344 0.3393 0.4290; 0.8214 0.3446 0.6615; 0.9295 0.3505 0.9132; 0.8921 0.6243 0.1216; 0.8671 0.5989 0.3710; 0.9078 0.6366 0.6184; 0.8695 0.6158 0.8754; 0.8372 0.8617 0.1426; 0.9295 0.8448 0.4175; 0.8740 0.8659 0.8193"}}, "notes_on_the_results": {"doubts": ["The cell that is listed as the polar phase is strongly distorted, and lies 33% of the way to the tetragonal phase. The other energies count from it.", "The cell that is listed as tetragonal is so only on average. It has distorted with the cell's own period, and only 52% of the Hf and Zr that could have eight bonds keep them. An undistorted tetragonal phase would lie higher."]}, "run_times": ["one phase's search with PET-MAD, and its r²SCAN+rVV10 relaxations in our DFT code, 20 runs (94 atoms): 632 to 7,223 s each on 8 vCPUs (AMD EPYC, Intel Xeon).", "tighter r²SCAN+rVV10 relaxations of the phases in our DFT code, 12 runs (94 atoms): 47 to 193 s each on 8 vCPUs (AMD EPYC, Intel Xeon).", "r²SCAN+rVV10 single points in our DFT code, with a search for lower electronic states and Bader charges (94 atoms): 3,642 s on 8 vCPUs (Intel Xeon).", "the phases, bands and saddle relaxed again in r²SCAN, in our DFT code, with steps from PET-MAD (94 atoms): 2,191 s on 8 vCPUs (Intel Xeon).", "tighter r²SCAN relaxations of the phases in our DFT code (94 atoms): 975 s on 8 vCPUs (Intel Xeon).", "r²SCAN single points in our DFT code, with a search for lower electronic states (94 atoms): 791 s on 8 vCPUs (Intel Xeon).", "the phases, bands and saddle relaxed again in PBEsol, in our DFT code, with steps from PET-MAD (94 atoms): 1,432 s on 8 vCPUs (Intel Xeon).", "tighter PBEsol relaxations of the phases in our DFT code (94 atoms): 305 s on 8 vCPUs (Intel Xeon).", "PBEsol single points in our DFT code, with a search for lower electronic states (94 atoms): 194 s on 8 vCPUs (Intel Xeon).", "the phases, bands and saddle relaxed again in LDA, in our DFT code, with steps from PET-MAD (94 atoms): 1,807 s on 8 vCPUs (Intel Xeon).", "tighter LDA relaxations of the phases in our DFT code (94 atoms): 409 s on 8 vCPUs (Intel Xeon).", "LDA single points in our DFT code, with a search for lower electronic states (94 atoms): 121 s on 8 vCPUs (Intel Xeon).", "HSE06 single points in our DFT code, with a search for lower electronic states (94 atoms): 4,406 s on 16 vCPUs (Intel Xeon).", "r²SCAN+rVV10 single points in our DFT code, with a search for lower electronic states, 2 runs (94 atoms): 206 to 367 s each on 8 vCPUs (AMD EPYC, Intel Xeon)."]}